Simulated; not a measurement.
{"molecule": "Ta(NtBu)(NEtMe)3", "what": "How (tert-butylimido)tris(ethylmethylamido)tantalum (TBTEMT) ionises, takes up an electron and breaks into ions, in the gas", "formula": "C13H33N4Ta", "ligands": {"NtBu": "tert-butylimido", "NEtMe": "ethylmethylamido"}, "about": "Each species is calculated as one molecule in vacuum, in its lowest form found. Molecules are chosen to fill series, and some have never been made.", "series": ["The ions of Ta(NtBu)X3, in the gas", "The ions of Ta(NtBu)(NEtMe)ₙ, in the gas", "Ions by the loss of NtBu from Ta(NtBu)X3, in the gas", "Ions by the loss of NtBu from Ta(NtBu)(NEtMe)ₙ, in the gas", "Ions by the loss of X from Ta(NtBu)X3, in the gas", "Ions by the loss of NEtMe from Ta(NtBu)(NEtMe)ₙ, in the gas"], "method": {"program": "PySCF 2.15.1, with density fitting. Our own code converges most of its orbitals, by direct minimisation, moves the atoms, and does some of its sums in a faster order.", "structures": "Relaxed in ωB97X-D3(BJ) and def2-TZVP (def2-SVP on C and H past 12 atoms), with core potentials beyond Kr, and with diffuse s and p functions for an anion. Differences of its forces gave the harmonic vibrations. Hirshfeld's charges and spins rest on spherical, spin-restricted Hartree–Fock atoms in their ground configurations, with fractional fillings.", "search": "A neutral's shapes, conformers and spins were searched with the learned potential OrbMol-v2, and then with DFT. Each ion was relaxed in its likely spins, first in def2-SVP, from the neutral's structure, from forms that the potential proposed and, with up to 8 atoms, from stretched and bent ones. It's the lowest form that any start reached, even if its bonds changed. Other isomers weren't searched for, and may lie lower.", "energies": "Differences of single points on those structures, with all electrons and scalar relativity (X2C), in x2c-TZVPPall with diffuse s, p and d functions (on H, x2c-TZVPall with a diffuse s). Each electronic state is the lowest found in ωB97X-D3(BJ), and the other methods start from it. Open shells are unrestricted, and so is a singlet where that was found to lower it. The main method is ωB97M-V, whose VV10 term is added after convergence, and B2GP-PLYP is a double hybrid. Each species has the spin that is lowest in ωB97M-V, unless all three other functionals put another lower. PBE0, and r²SCAN more so, tend to spread a hole or an extra electron too widely, which makes such ions too stable. An anion counts only if it holds its electron, in ωB97M-V and at its own structure, since the energy of one that doesn't depends on the basis.", "shared_terms": "Every method's value includes the same spin–orbit shift, from two-component X2C with Boettger's screening, in a split-valence basis, with 30% exact and 70% non-collinear Slater exchange, whose spin part is scaled where a transition metal's spin would otherwise change. In tests that scaling itself lowered a state by up to 0.14 eV (2% of an ionisation energy), and which states had it isn't recorded. The shift can also miss much of a degenerate level's lowering, which matters most in small radicals of heavy metals. Adiabatic values and thresholds are for 0 K, with the same unscaled zero-point energies. Vertical ones have none. An affinity is positive where the anion lies below the neutral.", "neutrals_whose_search_was_refined_in_PBE0-D3(BJ)_in_dft": ["Ta(NtBu)(NEtMe)3", "Ta(NtBu)(NEtMe)2", "NEtMe"]}, "checks_against_measurements": ["On 24 measured vertical ionisation energies of transition metals' compounds (d⁰ and d¹⁰ halides and oxides, metallocenes and two carbonyls), ωB97M-V is off by a mean of 0.22 eV (2.3%), which passes the limit of 5% that was set beforehand, as do its trends. It had no case like this one, so this counts as unchecked.", "On 23 measured adiabatic ionisation energies of transition metals' compounds (small oxides, carbonyls, Cp compounds and three monofluorides), ωB97M-V is off by a mean of 0.22 eV (2.9%), which passes the limit of 5% that was set beforehand, as do its trends. It had no case like this one, so this counts as unchecked.", "On 36 measured adiabatic electron affinities of transition metals' compounds (mostly oxides and carbonyls, with only two halides), ωB97M-V is off by a mean of 0.20 eV (9.8%), which passes the limit of 12% that was set beforehand, as do its trends. It had no case like this one, so this counts as unchecked.", "On 14 measured vertical detachment energies (two thirds of them of metal halides' closed-shell anions), ωB97M-V is off by a mean of 0.13 eV (2.7%), but that is too few to judge. It gave no value for 1 more. Its mean signed error is -2.0%, and its largest is 0.22 eV. Its differences between related molecules are 17% off, and 5 of the 5 that are clearly not zero have the right sign. The other methods' mean errors are PBE0-D3(BJ) 11.1% on 14, r²SCAN-D4 15.0% on 14, B2GP-PLYP-D3(BJ) 5.4% on 14, CCSD(T) 1.2% on 14.", "On 16 measured thresholds of dissociative ionisation (of halomethanes, three hydrides and three carbonyls), ωB97M-V is off by a mean of 0.25 eV (2.1%), which passes the limit of 3% that was set beforehand, as do its trends. It had no case like this one, so this counts as unchecked.", "Vertical affinities and the other thresholds have no check of their own."], "check_of_the_search": "120 of these molecules, of up to 25 atoms, were drawn at random and calculated again from other starts, with twice the search. Of 63 main-group ones, 59 kept their ionisation energies and adiabatic affinity within 0.05 eV (about 0.5% of an ionisation energy), and in 1 a value changed by over 0.2 eV or only one search found the ion. Of 57 with a transition metal, 54 kept their ionisation energies and adiabatic affinity within 0.05 eV (about 0.5% of an ionisation energy), and in none a value changed by over 0.2 eV or only one search found the ion.", "check_in_a_second_code": "Psi4 1.11 repeated ωB97M-V's single points for 56 small molecules drawn at random, from its own first guess and with no search for the electronic state. Of 99 adiabatic ionisation energies and affinities, 88 agree within 0.02 eV (about 0.2% of an ionisation energy, or 1% of an affinity), and 9 differ by over 0.1 eV. In 8 of those Psi4's total energies are the higher, as they would be if it stopped in a higher state. The median difference is 0.3 meV. ", "doubts": ["Some of these results are doubtful; see the notes after them."], "ionisation": {"vertical_ionisation_energy": {"eV": {"ωB97M-V": 7.48, "PBE0-D3(BJ)": 7.03, "r²SCAN-D4": 6.77, "B2GP-PLYP-D3(BJ)": 7.35}, "agreement": "They agree on its sign, and span 0.71 eV (9% of ωB97M-V's).", "of_which_eV": {"spin–orbit": 0.0}}, "adiabatic_ionisation_energy": {"eV": {"ωB97M-V": 6.96, "PBE0-D3(BJ)": 6.7, "r²SCAN-D4": 6.56, "B2GP-PLYP-D3(BJ)": 6.88}, "agreement": "They agree on its sign, and span 0.40 eV (6% of ωB97M-V's).", "of_which_eV": {"zero-point": 0.0, "spin–orbit": 0.0}}, "the_ion's_relaxation_from_the_neutral's_structure_in_ωB97M-V_eV": -0.52, "the_orbital_that_is_emptied_in_ωB97M-V": {"percent_on": {"N 2p": 75, "H 1s": 15, "C 2p": 4}, "rms_radius_Å": 2.2, "without_that_electron_it_is_a": "doublet"}}, "attachment": {"adiabatic_electron_affinity": {"eV": {"ωB97M-V": -0.32, "PBE0-D3(BJ)": -0.39, "r²SCAN-D4": -0.35, "B2GP-PLYP-D3(BJ)": -0.56}, "agreement": "They agree on its sign, and span 0.24 eV (75% of ωB97M-V's).", "of_which_eV": {"zero-point": 0.14, "spin–orbit": -0.02}}, "anion's_vertical_detachment_energy": {"eV": {"ωB97M-V": 0.62, "PBE0-D3(BJ)": 0.55, "r²SCAN-D4": 0.54, "B2GP-PLYP-D3(BJ)": 0.34}, "agreement": "They agree on its sign, and span 0.28 eV (45% of ωB97M-V's).", "of_which_eV": {"spin–orbit": 0.01}}, "the_extra_electron's_orbital_in_the_relaxed_anion_in_ωB97M-V": {"percent_on": {"Ta 5d": 72, "Ta 6s": 9, "N 2p": 7}, "rms_radius_Å": 1.8, "without_that_electron_it_is_a": "singlet"}, "notes": ["At the neutral's structure, Ta(NtBu)(NEtMe)3⁻ isn't bound in these calculations, so no vertical affinity is given.", "In ωB97M-V the anion lies above the neutral and a free electron, so it's at best metastable."]}, "breaking": {"a_threshold_is": "The least energy that an electron has to bring, for two parts at rest in their lowest forms. An ion can appear later than that, since no barrier or rate of breaking is calculated, and attachment happens only at the molecule's resonances, which aren't calculated either. A negative threshold means that the step gives out energy. To break a bond into neutrals or an ion pair, an electron usually has to excite the molecule first, which can take several eV more than the energy given. Only the breaks that are listed were calculated, and another, such as one within a ligand or the loss of H2 or HX, may need less.", "breaks": [{"parts": [{"species": "Ta(NEtMe)3", "name": "tris(ethylmethylamido)tantalum", "spins": {"Ta(NEtMe)3": "singlet", "Ta(NEtMe)3⁺": "doublet", "Ta(NEtMe)3⁻": "doublet"}, "in_ωB97M-V_eV": {"adiabatic ionisation energy": 4.83, "adiabatic electron affinity": -0.11}}, {"species": "NtBu", "name": "tert-butylnitrene", "spins": {"NtBu": "triplet", "NtBu⁺": "doublet", "NtBu⁻": "doublet"}, "in_ωB97M-V_eV": {"adiabatic ionisation energy, to NtBu⁺ (rearranged)": 6.0, "adiabatic electron affinity": 0.28}, "notes": ["NtBu⁺ has 1 stretched or broken C–C bond (2.60 Å) and 1 new C–N contact at a bonding distance (1.42 Å)."]}], "thresholds": [{"bond dissociation energy at 0 K": "Ta(NtBu)(NEtMe)3 → Ta(NEtMe)3 + NtBu", "eV": {"ωB97M-V": 6.19, "PBE0-D3(BJ)": 6.19, "r²SCAN-D4": 6.16, "B2GP-PLYP-D3(BJ)": 6.5}, "agreement": "They agree on its sign, and span 0.34 eV (5% of ωB97M-V's).", "of_which_eV": {"zero-point": -0.11, "spin–orbit": 0.02}}, {"dissociative ionisation": "e⁻ + Ta(NtBu)(NEtMe)3 → Ta(NEtMe)3⁺ + NtBu + 2 e⁻", "eV": {"ωB97M-V": 11.02, "PBE0-D3(BJ)": 10.81, "r²SCAN-D4": 10.72, "B2GP-PLYP-D3(BJ)": 11.2}, "agreement": "They agree on its sign, and span 0.48 eV (4% of ωB97M-V's).", "of_which_eV": {"zero-point": -0.05, "spin–orbit": 0.05}, "dissociation_energy_of_Ta(NtBu)(NEtMe)3⁺_into_these_in_ωB97M-V_eV": 4.06}, {"dissociative ionisation": "e⁻ + Ta(NtBu)(NEtMe)3 → Ta(NEtMe)3 + NtBu⁺ (rearranged) + 2 e⁻", "eV": {"ωB97M-V": 12.2, "PBE0-D3(BJ)": 12.12, "r²SCAN-D4": 12.06, "B2GP-PLYP-D3(BJ)": 12.51}, "agreement": "They agree on its sign, and span 0.45 eV (4% of ωB97M-V's).", "of_which_eV": {"zero-point": -0.11, "spin–orbit": 0.02}, "dissociation_energy_of_Ta(NtBu)(NEtMe)3⁺_into_these_in_ωB97M-V_eV": 5.24}, {"dissociative attachment": "e⁻ + Ta(NtBu)(NEtMe)3 → Ta(NEtMe)3⁻ + NtBu", "eV": {"ωB97M-V": 6.31, "PBE0-D3(BJ)": 6.2, "r²SCAN-D4": 6.14, "B2GP-PLYP-D3(BJ)": 6.91}, "agreement": "They agree on its sign, and span 0.77 eV (12% of ωB97M-V's).", "of_which_eV": {"zero-point": -0.22, "spin–orbit": 0.04}, "dissociation_energy_of_Ta(NtBu)(NEtMe)3⁻_into_these_in_ωB97M-V_eV": 5.99}, {"dissociative attachment": "e⁻ + Ta(NtBu)(NEtMe)3 → Ta(NEtMe)3 + NtBu⁻", "eV": {"ωB97M-V": 5.92, "PBE0-D3(BJ)": 5.99, "r²SCAN-D4": 5.87, "B2GP-PLYP-D3(BJ)": 6.26}, "agreement": "They agree on its sign, and span 0.39 eV (7% of ωB97M-V's).", "of_which_eV": {"zero-point": -0.19, "spin–orbit": 0.02}, "dissociation_energy_of_Ta(NtBu)(NEtMe)3⁻_into_these_in_ωB97M-V_eV": 5.6}, {"ion pair": "e⁻ + Ta(NtBu)(NEtMe)3 → Ta(NEtMe)3⁺ + NtBu⁻ + e⁻", "eV": {"ωB97M-V": 10.75, "PBE0-D3(BJ)": 10.61, "r²SCAN-D4": 10.44, "B2GP-PLYP-D3(BJ)": 10.96}, "agreement": "They agree on its sign, and span 0.52 eV (5% of ωB97M-V's).", "of_which_eV": {"zero-point": -0.13, "spin–orbit": 0.05}}]}, {"parts": [{"species": "Ta(NtBu)(NEtMe)2", "name": "(tert-butylimido)bis(ethylmethylamido)tantalum", "spins": {"Ta(NtBu)(NEtMe)2": "doublet", "Ta(NtBu)(NEtMe)2⁺": "singlet", "Ta(NtBu)(NEtMe)2⁻": "singlet"}, "in_ωB97M-V_eV": {"adiabatic ionisation energy, to Ta(NtBu)(NEtMe)2⁺ (rearranged)": 5.68, "adiabatic electron affinity": 0.53}, "notes": ["Ta(NtBu)(NEtMe)2⁺ has 2 new Ta–C contacts at a bonding distance (2.62, 2.76 Å) and 1 new Ta–H contact at a bonding distance (2.30 Å).", "In the search's def2-SVP, the lowest form with the neutral's bonds is a singlet 0.4 eV higher, which may not be a minimum."]}, {"species": "NEtMe", "name": "ethylmethylaminyl radical", "spins": {"NEtMe": "doublet", "NEtMe⁺": "singlet", "NEtMe⁻": "singlet"}, "in_ωB97M-V_eV": {"adiabatic ionisation energy, to NEtMe⁺ (rearranged)": 5.19, "adiabatic electron affinity": 0.57}, "notes": ["NEtMe⁺ has 1 stretched or broken C–H bond (1.97 Å) and 1 new N–H contact at a bonding distance (1.02 Å).", "In the search's def2-SVP, the lowest form with the neutral's bonds is a triplet 3.6 eV higher, which may not be a minimum."]}], "thresholds": [{"bond dissociation energy at 0 K": "Ta(NtBu)(NEtMe)3 → Ta(NtBu)(NEtMe)2 + NEtMe", "eV": {"ωB97M-V": 4.0, "PBE0-D3(BJ)": 3.88, "r²SCAN-D4": 3.75, "B2GP-PLYP-D3(BJ)": 4.15}, "agreement": "They agree on its sign, and span 0.40 eV (10% of ωB97M-V's).", "of_which_eV": {"zero-point": -0.13, "spin–orbit": 0.05}}, {"dissociative ionisation": "e⁻ + Ta(NtBu)(NEtMe)3 → Ta(NtBu)(NEtMe)2⁺ (rearranged) + NEtMe + 2 e⁻", "eV": {"ωB97M-V": 9.68, "PBE0-D3(BJ)": 9.42, "r²SCAN-D4": 9.3, "B2GP-PLYP-D3(BJ)": 9.55}, "agreement": "They agree on its sign, and span 0.38 eV (4% of ωB97M-V's).", "of_which_eV": {"zero-point": -0.09, "spin–orbit": 0.0}, "dissociation_energy_of_Ta(NtBu)(NEtMe)3⁺_into_these_in_ωB97M-V_eV": 2.72}, {"dissociative ionisation": "e⁻ + Ta(NtBu)(NEtMe)3 → Ta(NtBu)(NEtMe)2 + NEtMe⁺ (rearranged) + 2 e⁻", "eV": {"ωB97M-V": 9.19, "PBE0-D3(BJ)": 9.16, "r²SCAN-D4": 9.11, "B2GP-PLYP-D3(BJ)": 9.32}, "agreement": "They agree on its sign, and span 0.21 eV (2% of ωB97M-V's).", "of_which_eV": {"zero-point": 0.0, "spin–orbit": 0.05}, "dissociation_energy_of_Ta(NtBu)(NEtMe)3⁺_into_these_in_ωB97M-V_eV": 2.23}, {"dissociative attachment": "e⁻ + Ta(NtBu)(NEtMe)3 → Ta(NtBu)(NEtMe)2⁻ + NEtMe", "eV": {"ωB97M-V": 3.46, "PBE0-D3(BJ)": 3.45, "r²SCAN-D4": 3.31, "B2GP-PLYP-D3(BJ)": 3.61}, "agreement": "They agree on its sign, and span 0.30 eV (9% of ωB97M-V's).", "of_which_eV": {"zero-point": -0.22, "spin–orbit": 0.04}, "dissociation_energy_of_Ta(NtBu)(NEtMe)3⁻_into_these_in_ωB97M-V_eV": 3.15}, {"dissociative attachment": "e⁻ + Ta(NtBu)(NEtMe)3 → Ta(NtBu)(NEtMe)2 + NEtMe⁻", "eV": {"ωB97M-V": 3.43, "PBE0-D3(BJ)": 3.39, "r²SCAN-D4": 3.24, "B2GP-PLYP-D3(BJ)": 3.58}, "agreement": "They agree on its sign, and span 0.34 eV (10% of ωB97M-V's).", "of_which_eV": {"zero-point": -0.21, "spin–orbit": 0.05}, "dissociation_energy_of_Ta(NtBu)(NEtMe)3⁻_into_these_in_ωB97M-V_eV": 3.11}, {"ion pair": "e⁻ + Ta(NtBu)(NEtMe)3 → Ta(NtBu)(NEtMe)2⁻ + NEtMe⁺ (rearranged) + e⁻", "eV": {"ωB97M-V": 8.65, "PBE0-D3(BJ)": 8.72, "r²SCAN-D4": 8.68, "B2GP-PLYP-D3(BJ)": 8.78}, "agreement": "They agree on its sign, and span 0.13 eV (2% of ωB97M-V's).", "of_which_eV": {"zero-point": -0.09, "spin–orbit": 0.04}}]}], "notes": ["In ωB97M-V the lowest dissociative ionisation here is e⁻ + Ta(NtBu)(NEtMe)3 → Ta(NtBu)(NEtMe)2 + NEtMe⁺ (rearranged) + 2 e⁻, at 9.19 eV. It's the lowest in the other methods too.", "Of the thresholds given, the lowest whose ion keeps its own bonds is e⁻ + Ta(NtBu)(NEtMe)3 → Ta(NEtMe)3⁺ + NtBu + 2 e⁻, at 11.02 eV.", "In ωB97M-V the lowest dissociative attachment here is e⁻ + Ta(NtBu)(NEtMe)3 → Ta(NtBu)(NEtMe)2 + NEtMe⁻, at 3.43 eV. It's the lowest in the other methods too."]}, "structures": [{"species": "Ta(NtBu)(NEtMe)3", "spin": "singlet", "in_ωB97X-D3(BJ)": {"parts": [{"part": "Ta", "count": 1, "Hirshfeld_charge_e": 0.66}, {"part": "NtBu", "count": 1, "distances_Å": {"Ta–N": 1.777}, "Hirshfeld_charge_e": -0.3}, {"part": "NEtMe", "count": 1, "distances_Å": {"Ta–N": 2.025}, "Hirshfeld_charge_e": -0.14}, {"part": "NEtMe", "count": 1, "distances_Å": {"Ta–N": 1.984}, "Hirshfeld_charge_e": -0.09}, {"part": "NEtMe", "count": 1, "distances_Å": {"Ta–N": 2.001}, "Hirshfeld_charge_e": -0.13}], "angles_degrees": {"N–Ta–N": [107, 109, 110, 114]}, "zero_point_energy_eV": 12.522, "atoms_Å": "Ta 0.000 0.000 0.000; C 2.913 -2.578 1.186; C 2.929 -1.196 0.514; C 3.601 -0.172 1.443; C 3.693 -1.275 -0.817; N 1.573 -0.787 0.256; H 3.937 -2.938 1.383; H 2.402 -3.308 0.540; H 2.373 -2.529 2.144; H 4.640 -0.461 1.674; H 3.041 -0.094 2.388; H 3.613 0.823 0.971; H 4.733 -1.602 -0.659; H 3.202 -1.986 -1.499; H 3.711 -0.289 -1.308; C 1.697 2.576 -1.055; C 0.926 2.946 0.206; N -0.059 1.941 0.575; C -0.901 2.393 1.670; H 2.224 1.616 -0.930; H 1.021 2.480 -1.918; H 2.451 3.343 -1.290; H 0.413 3.915 0.045; H 1.637 3.110 1.043; H -1.470 3.301 1.391; H -1.624 1.615 1.960; H -0.305 2.641 2.570; C -3.383 -1.732 -0.220; C -2.718 -0.696 0.686; N -1.342 -1.012 1.054; C -1.195 -2.137 1.956; H -3.473 -2.708 0.280; H -4.396 -1.408 -0.508; H -2.784 -1.869 -1.135; H -2.728 0.283 0.168; H -3.322 -0.542 1.602; H -1.549 -3.085 1.511; H -0.136 -2.265 2.214; H -1.765 -1.972 2.890; C 1.262 -0.252 -3.809; C 0.263 -1.002 -2.928; N -0.411 -0.155 -1.953; C -1.461 0.674 -2.520; H 1.732 -0.935 -4.536; H 0.780 0.559 -4.377; H 2.057 0.190 -3.190; H -0.495 -1.501 -3.565; H 0.791 -1.799 -2.384; H -1.902 1.327 -1.749; H -1.084 1.343 -3.316; H -2.277 0.064 -2.954"}}, {"species": "Ta(NtBu)(NEtMe)3⁺", "spin": "doublet", "⟨S²⟩_in_ωB97M-V": 0.77, "starts_relaxed": {"by the learned potential": 39, "by DFT": 3}, "in_ωB97X-D3(BJ)": {"parts": [{"part": "Ta", "count": 1, "Hirshfeld_charge_e": 0.69, "Hirshfeld_spin": -0.07}, {"part": "NtBu", "count": 1, "distances_Å": {"Ta–N": 1.777}, "Hirshfeld_charge_e": -0.11, "Hirshfeld_spin": 0.27}, {"part": "NEtMe", "count": 1, "distances_Å": {"Ta–N": 1.975}, "Hirshfeld_charge_e": 0.01, "Hirshfeld_spin": 0.01}, {"part": "NEtMe", "count": 1, "distances_Å": {"Ta–N": 2.122}, "Hirshfeld_charge_e": 0.37, "Hirshfeld_spin": 0.79}, {"part": "NEtMe", "count": 1, "distances_Å": {"Ta–N": 1.951}, "Hirshfeld_charge_e": 0.05, "Hirshfeld_spin": 0.0}], "angles_degrees": {"N–Ta–N": [93, 109, 116, 117]}, "zero_point_energy_eV": 12.52, "atoms_Å": "Ta 0.000 0.000 0.000; C -3.835 0.056 0.954; C -2.953 -1.146 0.578; C -2.896 -2.149 1.738; C -3.481 -1.821 -0.695; N -1.624 -0.638 0.335; H -4.866 -0.275 1.151; H -3.860 0.790 0.133; H -3.453 0.549 1.862; H -2.239 -2.996 1.484; H -2.509 -1.666 2.649; H -3.899 -2.546 1.958; H -3.557 -1.096 -1.519; H -2.810 -2.636 -1.006; H -4.481 -2.244 -0.518; C 2.054 -1.937 -2.757; C 1.769 -0.474 -2.428; N 0.413 -0.233 -1.917; C -0.621 -0.393 -2.939; H 3.102 -2.060 -3.070; H 1.878 -2.574 -1.875; H 1.420 -2.305 -3.577; H 1.926 0.158 -3.321; H 2.498 -0.121 -1.681; H -1.608 -0.142 -2.528; H -0.670 -1.427 -3.316; H -0.420 0.276 -3.794; C -0.241 1.824 2.809; C -0.737 2.656 1.640; N -0.588 2.009 0.350; C -1.087 2.786 -0.767; H -0.434 2.359 3.749; H 0.841 1.639 2.744; H -0.763 0.856 2.855; H -0.215 3.631 1.589; H -1.810 2.897 1.755; H -1.000 2.224 -1.706; H -0.511 3.724 -0.855; H -2.143 3.055 -0.593; C 3.687 -1.093 0.737; C 2.558 -0.140 1.118; N 1.247 -0.771 1.287; C 1.129 -1.695 2.402; H 3.892 -1.802 1.553; H 4.615 -0.534 0.544; H 3.432 -1.672 -0.162; H 2.466 0.649 0.332; H 2.821 0.415 2.038; H 0.090 -2.038 2.484; H 1.774 -2.579 2.268; H 1.414 -1.202 3.348"}}, {"species": "Ta(NtBu)(NEtMe)3⁻", "spin": "doublet", "⟨S²⟩_in_ωB97M-V": 0.75, "starts_relaxed": {"by the learned potential": 39, "by DFT": 3}, "in_ωB97X-D3(BJ)": {"parts": [{"part": "Ta", "count": 1, "Hirshfeld_charge_e": 0.56, "Hirshfeld_spin": 0.75}, {"part": "NtBu", "count": 1, "distances_Å": {"Ta–N": 1.828}, "Hirshfeld_charge_e": -0.55, "Hirshfeld_spin": 0.03}, {"part": "NEtMe", "count": 2, "distances_Å": {"Ta–N": 2.092}, "Hirshfeld_charge_e": -0.37, "Hirshfeld_spin": 0.1}, {"part": "NEtMe", "count": 1, "distances_Å": {"Ta–N": 2.043}, "Hirshfeld_charge_e": -0.29, "Hirshfeld_spin": 0.03}], "angles_degrees": {"N–Ta–N": [89, 105, 108, 121, 126]}, "zero_point_energy_eV": 12.381, "atoms_Å": "Ta 0.000 0.000 0.000; C 2.621 -1.779 2.206; C 2.905 -0.625 1.224; C 3.319 0.627 2.023; C 4.061 -1.033 0.289; N 1.740 -0.336 0.450; H 3.505 -2.035 2.820; H 2.307 -2.675 1.645; H 1.793 -1.498 2.878; H 4.228 0.454 2.629; H 2.497 0.927 2.692; H 3.505 1.462 1.329; H 4.989 -1.257 0.847; H 3.773 -1.926 -0.290; H 4.264 -0.219 -0.425; C 0.314 3.135 -1.129; C 0.028 3.100 0.369; N -0.536 1.846 0.826; C -0.894 1.962 2.223; H 1.063 2.376 -1.405; H -0.600 2.925 -1.707; H 0.697 4.128 -1.426; H -0.670 3.935 0.613; H 0.972 3.336 0.916; H -1.684 2.730 2.394; H -1.265 1.001 2.608; H -0.027 2.261 2.857; C -2.294 -3.243 0.371; C -1.659 -2.242 1.347; N -1.678 -0.863 0.902; C -2.989 -0.265 1.009; H -1.748 -3.223 -0.586; H -2.258 -4.272 0.772; H -3.350 -2.999 0.166; H -2.166 -2.337 2.337; H -0.608 -2.538 1.509; H -3.404 -0.330 2.043; H -2.933 0.802 0.743; H -3.745 -0.732 0.340; C -2.354 -1.083 -3.124; C -1.492 0.053 -2.562; N -0.230 -0.375 -1.995; C 0.770 -0.735 -2.969; H -3.296 -0.694 -3.551; H -1.826 -1.634 -3.920; H -2.601 -1.795 -2.322; H -1.323 0.815 -3.357; H -2.076 0.570 -1.777; H 1.713 -0.965 -2.453; H 0.491 -1.624 -3.575; H 0.968 0.094 -3.687"}}], "notes_on_the_results": {"doubts": ["The double hybrid lies 0.60 eV outside the other functionals' range for e⁻ + Ta(NtBu)(NEtMe)3 → Ta(NEtMe)3⁻ + NtBu. Either side may be wrong, as where one determinant describes a species badly.", "In the reference determinant of B2GP-PLYP-D3(BJ), Ta(NEtMe)3⁻ is a mixture of spins (⟨S²⟩ is 1.49, against 0.75 for a pure doublet), which makes B2GP-PLYP-D3(BJ) less sure.", "In B2GP-PLYP-D3(BJ), Ta(NEtMe)3⁻ slid away from the electronic state that it started in."]}, "run_times": ["ωB97X-D3(BJ) relaxations of a neutral species, with its vibrations, and its single points in four functionals and with spin–orbit coupling, and its ions at that structure, its Hartree–Fock orbitals and its dipole in small fields, in PySCF, 2 runs (39 to 51 atoms): 6,022 to 8,869 s each on 32 vCPUs (AMD EPYC).", "search over the ions' shapes, conformers and spins, with the learned potential OrbMol-v2, 5 runs (12 to 51 atoms): 121 to 720 s each on 4 vCPUs (AMD EPYC).", "ωB97X-D3(BJ) relaxations of a cation, with its vibrations, and its single points in four functionals and with spin–orbit coupling, in PySCF, 2 runs (39 to 51 atoms): 2,563 to 9,780 s each on 32 vCPUs (AMD EPYC).", "ωB97X-D3(BJ) relaxations of an anion, with its vibrations, and its single points in four functionals and with spin–orbit coupling, in PySCF, 2 runs (39 to 51 atoms): 3,747 to 11,482 s each on 32 vCPUs (AMD EPYC).", "search over shapes, conformers and spins, with the learned potential OrbMol-v2, 2 runs (14 to 37 atoms): 24 to 489 s each on 4 vCPUs (AMD EPYC).", "ωB97X-D3(BJ) relaxations of a neutral species, with its vibrations, and its single points in four functionals and with spin–orbit coupling, and its ions at that structure, its Hartree–Fock orbitals and its dipole in small fields, in PySCF (37 atoms): 5,426 s on 16 vCPUs (AMD EPYC).", "ωB97X-D3(BJ) relaxations of a cation, with its vibrations, and its single points in four functionals and with spin–orbit coupling, in PySCF (37 atoms): 6,145 s on 16 vCPUs (AMD EPYC).", "ωB97X-D3(BJ) relaxations of an anion, with its vibrations, and its single points in four functionals and with spin–orbit coupling, in PySCF (37 atoms): 9,858 s on 16 vCPUs (AMD EPYC).", "ωB97X-D3(BJ) relaxations of a neutral species, with its vibrations, and its single points in four functionals and with spin–orbit coupling, and its ions at that structure, its Hartree–Fock orbitals and its dipole in small fields, in PySCF, 2 runs (12 to 14 atoms): 732 to 809 s each on 4 vCPUs (AMD EPYC).", "ωB97X-D3(BJ) relaxations of a cation, with its vibrations, and its single points in four functionals and with spin–orbit coupling, in PySCF, 2 runs (12 to 14 atoms): 528 to 588 s each on 4 vCPUs (AMD EPYC).", "ωB97X-D3(BJ) relaxations of an anion, with its vibrations, and its single points in four functionals and with spin–orbit coupling, in PySCF, 2 runs (12 to 14 atoms): 595 to 656 s each on 4 vCPUs (AMD EPYC)."]}